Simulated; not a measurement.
{"formula": "MgZrRh4Zn2", "space_group": "P4/mmm", "property": "electron–phonon coupling and superconductivity", "method": {"name": "Harmonic phonons and their coupling to the electrons by linear response in r²SCAN, without spin–orbit coupling, and then the isotropic Eliashberg equations, with an assumed μ* of 0.13, the conventional value (arXiv:cond-mat/9604124), which we take at the phonons' root mean square energy", "program": "dft", "known_error": "In our tests on 39 superconductors it gave 0.3 to 5.5 times the measured transition temperature, and typically 1.3 times, on 20 its λ was typically 1.5 times the value inferred from experiment, and a few metals that hardly superconduct, or don't, got transitions of up to 12 K."}, "notes": ["The mesh of phonons stands for a supercell 12 Å wide. The electrons' smearing of 0.4 eV, with which the phonons were calculated, can hide a weak charge-density wave. For the sums over the Fermi surface, the phonons and their coupling were interpolated onto a much denser mesh.", "A transition temperature of zero means that none was found down to 0.1 K."], "caution": "Some of these results are doubtful; see the notes after them.", "values": {"electron_phonon_coupling_lambda": 0.18, "lambda_by_the_element_that_moves": {"Mg": 0.01, "Zr": 0.02, "Rh": 0.11, "Zn": 0.04}, "three_lowest_branches_share_of_lambda_percent": 29, "most_strongly_coupled_share_of_the_zone_that_gives_half_of_lambda_percent": 42, "superconducting_temperature_K": 0.0, "superconducting_temperature_at_other_mu_star_K": {"0.10": 0, "0.16": 0}, "superconducting_temperature_anisotropic_K": 0.0, "sommerfeld_coefficient_with_phonon_enhancement_mJ_per_K2_per_mol_of_formula_units": 7.8, "states_of_both_spins_at_fermi_level_per_eV_per_atom": 0.35, "plasma_energy_eV": 4.8, "root_mean_square_fermi_speed_1e6_m_per_s": 0.61, "coupling_weighted_logarithmic_mean_phonon_energy_meV": 16, "coupling_weighted_root_mean_square_phonon_energy_meV": 18, "lambda_times_mean_square_phonon_energy_meV2": 59, "phonon_energy_below_which_half_of_lambda_lies_meV": 16, "highest_phonon_energy_meV": 39}, "structure": {"cell": {"a": 4.354, "c": 6.166}, "sites": [["Mg", "1a", 0, 0, 0], ["Zr", "1d", 0.5, 0.5, 0.5], ["Rh", "4i", 0, 0.5, 0.2443], ["Zn", "1b", 0, 0, 0.5], ["Zn", "1c", 0.5, 0.5, 0]], "relaxed_in": "r²SCAN", "starting_structure": "a calculated one from the Open Quantum Materials Database"}, "ground_state": {"method": "r²SCAN", "program": "dft", "energy_above_hull_meV_per_atom": 0, "magnetic_order": "none"}, "notes_on_the_results": {"notes": ["With an eighth of the points on the mesh for the Fermi surface, λ comes out within 1%. The full mesh's density of states is within 3% of the converged one. The phonons' own mesh wasn't refined. At q = (0.5, 0, 0), q = (0.5, 0, 0.5), q = (0.5, 0.5, 0) and q = (0.5, 0.5, 0.5) in the reciprocal axes of the cell that is given, where a distortion would double the primitive cell, the phonons are merely interpolated, so an instability there could be missed."]}, "run_times": {"this_property": ["r²SCAN single point, 2 runs (8 atoms): 7 s (72 k-points) and 18 s (720 k-points) on 4 vCPUs (Intel Xeon).", "r²SCAN relaxation (8 atoms, 360 k-points, 2 steps): 17 s on 4 vCPUs (Intel Xeon).", "r²SCAN DFPT electron–phonon coupling with its ground state, Boltzmann resistivity and Eliashberg equations (8 atoms, 486 k-points, 18-point q-mesh, 9,216-point fine k- and q-mesh): 8.2 min on 60 vCPUs (Intel Xeon).", "Together these used 8.2 vCPU-hours."]}}